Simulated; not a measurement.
{"series": "Loss of H from AlHₙCl₃₋ₙ as a radical, in the gas", "what_changes": "the number of H ligands, n", "about": "These values are gathered from the members' own records, and the series may have further members that aren't given here. A pair of members is compared in the methods that have both. The methods disagree on it if two put it in opposite orders, each by more than any stated margin, and it's otherwise too close to tell if one is within that margin. Signs are counted likewise. A percentage is null where the mean size is within the margin. Agreement between methods doesn't show that they're right.", "quantities": [{"quantity": "the reaction's enthalpy at 298 K, in kJ/mol", "methods_and_checks": ["Single points, in Gaussian bases, on PBE0-D3(BJ) structures, with shared vibrational and spin–orbit terms. CCSD(T) is in a triple-zeta basis, with MP2's correction to quadruple zeta. A member may never have been made. The check that follows covers only the members that are marked as within it. On 36 measured main-group bond enthalpies (nearly all to H, halogens or alkyls, and none of them to Ga or In), ωB97M-V is off by a mean of 10 kJ/mol (3.1%), and passes the marks that were set beforehand."], "members": [{"member": "AlHCl2", "ωB97M-V": 357.0, "PBE0-D3(BJ)": 331.1, "r²SCAN-D4": 334.4, "ωB97M(2)": 351.6, "CCSD(T)": 353.7}, {"member": "AlH2Cl", "ωB97M-V": 356.1, "PBE0-D3(BJ)": 330.2, "r²SCAN-D4": 333.7, "ωB97M(2)": 352.7, "CCSD(T)": 352.9}, {"member": "AlH3", "ωB97M-V": 359.7, "PBE0-D3(BJ)": 333.3, "r²SCAN-D4": 337.1, "ωB97M(2)": 356.1, "CCSD(T)": 354.6}], "agreement": {"margin": 4.0, "all methods": {"on_each_member's_sign": {"agree": 3, "disagree": 0}, "on_each_pair's_order": {"agree": 0, "disagree": 0, "too_close_to_tell": 3}}, "PBE0-D3(BJ) against ωB97M-V": {"on_each_member's_sign": {"agree": 3, "disagree": 0}, "on_each_pair's_order": {"agree": 0, "disagree": 0, "too_close_to_tell": 3}, "mean_difference": -26.1, "mean_absolute_difference_as_percent_of_the_mean_size": 7.3, "mean_absolute_difference_in_changes_between_members_as_percent_of_their_mean_size": null}, "r²SCAN-D4 against ωB97M-V": {"on_each_member's_sign": {"agree": 3, "disagree": 0}, "on_each_pair's_order": {"agree": 0, "disagree": 0, "too_close_to_tell": 3}, "mean_difference": -22.5, "mean_absolute_difference_as_percent_of_the_mean_size": 6.3, "mean_absolute_difference_in_changes_between_members_as_percent_of_their_mean_size": null}, "ωB97M(2) against ωB97M-V": {"on_each_member's_sign": {"agree": 3, "disagree": 0}, "on_each_pair's_order": {"agree": 0, "disagree": 0, "too_close_to_tell": 3}, "mean_difference": -4.13, "mean_absolute_difference_as_percent_of_the_mean_size": 1.2, "mean_absolute_difference_in_changes_between_members_as_percent_of_their_mean_size": null}, "CCSD(T) against ωB97M-V": {"on_each_member's_sign": {"agree": 3, "disagree": 0}, "on_each_pair's_order": {"agree": 0, "disagree": 0, "too_close_to_tell": 3}, "mean_difference": -3.87, "mean_absolute_difference_as_percent_of_the_mean_size": 1.1, "mean_absolute_difference_in_changes_between_members_as_percent_of_their_mean_size": null}}}, {"quantity": "the length of the bond that breaks, in Å", "methods_and_checks": ["Relaxed in PBE0-D3(BJ), in the DFT code. On 33 measured gas-phase bond lengths, PBE0-D3(BJ) is off by a mean of 0.009 Å (0.5%), and passes the marks that were set beforehand."], "members": [{"member": "AlHCl2", "PBE0-D3(BJ)": 1.561}, {"member": "AlH2Cl", "PBE0-D3(BJ)": 1.574}, {"member": "AlH3", "PBE0-D3(BJ)": 1.584}]}]}